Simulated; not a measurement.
{"formula": "Ag2AlAsSe4", "space_group": "I-4", "property": "lattice thermal conductivity", "of": {"temperature_K": 300}, "method": {"name": "harmonic phonons by finite displacements in r²SCAN+rVV10", "program": "Our DFT code for the forces and phonopy 4.13 for the interpolation, with our own scripts for the force constants and sums", "known_error": "In our tests of r²SCAN, 11 of 136 crystals with a measured structure had an imaginary mode, and in 7 crystals whose lowest mode was at 20i to 73i cm⁻¹, VASP's lay within 9 cm⁻¹ of it."}, "notes": ["Wavevectors q are in the reciprocal axes of the conventional cell.", "The remaining notes are on the crystal's structure and ground state.", "r²SCAN+rVV10 puts Cu's and Ag's filled d levels too high, so such a compound's gap is typically 0.6 to 1.1 eV too narrow, and can close."], "structure": {"cell": {"a": 6.054, "c": 11.308}, "sites": [["Ag", "2a", 0, 0, 0], ["Ag", "2c", 0, 0.5, 0.25], ["Al", "2b", 0, 0, 0.5], ["As", "2d", 0, 0.5, 0.75], ["Se", "8g", 0.2304, 0.2342, 0.618]], "relaxed_in": "r²SCAN+rVV10", "starting_structure": "a calculated one from the Alexandria database"}, "values": {"conductivity_W_per_m_K": null}, "ground_state": {"method": "r²SCAN+rVV10", "program": "our DFT code", "energy_above_hull_meV_per_atom": 127, "magnetic_order": "none"}, "notes_on_the_results": {"notes": ["No conductivity was calculated, since the Boltzmann equation needs every phonon to be real.", "There are imaginary modes at 3 of the 4 wavevectors that were calculated. The lowest calculated mode is 33i cm⁻¹ at the zone-boundary point q = (0, 0, 1). It has 61% of its kinetic energy on Se and 30% on Ag, and moves the atoms mostly perpendicular to c. So the crystal would distort at 0 K, unless zero-point motion prevents it. Heat can make such a structure stable, which harmonic phonons can't show."]}, "run_times": {"this_property": ["Our DFT code, r²SCAN+rVV10 single point (8 atoms, 128 k-points): 11 s on 4 vCPUs (AMD EPYC).", "Our DFT code, r²SCAN+rVV10 single point, 58 runs: from 9 s (8 atoms, 128 k-points) to 26 s (16 atoms, 64 k-points) on 16 vCPUs, summing to 18 min.", "Our DFT code, r²SCAN DFPT permittivity and Born charges with their ground state (8 atoms, 5×5×5 k-mesh, further k-points of its own for the field's response): 25 s on 16 vCPUs (AMD EPYC).", "phonopy, phonon spectrum and thermal properties from given force constants (8 atoms): 2 s on 4 vCPUs (AMD EPYC).", "phonopy, phonon density of states from given force constants (8 atoms): 2 s on 4 vCPUs (AMD EPYC).", "Together these used 4.9 vCPU-hours."]}}